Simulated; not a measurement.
{"formula": "Cs2AgPu3O12", "space_group": "R-3m", "property": "effective masses", "method": {"name": "r²SCAN without spin–orbit coupling or phonons, as the bare bands' conductivity masses, averaged over each edge's carriers at 300 K", "program": "The DFT code and BoltzTraP2 26.3.1"}, "notes": ["A carrier's mass is the harmonic mean over directions.", "The distance to the next band is the least at one k-point, among the states within 0.1 eV of the edge.", "The masses are averaged over magnetic domains.", "A density-of-states mass is that of one band with both spins which would hold as many carriers.", "The moments are held in their order, which a real crystal may have lost at 300 K. Another order, even of nearly the same energy, can halve or double a heavy mass.", "Values are capped at 50 mₑ. A heavier mass is only rough, and the interpolation's noise can make it far too light.", "In reality an actinide's 5f bands are much changed by spin–orbit coupling and by correlation, which are left out, so the figures for any edge that is made of them are only a rough guide.", "The remaining notes are on the crystal's structure and ground state.", "A partly filled 5f shell has several states in r²SCAN, and a calculation can end in one that is up to 0.1 eV per atom above the lowest, with another gap and another ranking of the magnetic orders.", "r²SCAN puts the filled 5f levels of plutonium too high and the empty ones too low, so the real gap may be much wider than r²SCAN's, as it was by 1.5 to 2 eV in our tests of three dioxides.", "With spin–orbit coupling a gap in r²SCAN is usually too narrow, so it needn't be nearer the real one than the gap without.", "r²SCAN can choose the wrong magnetic order, or give one to a crystal that really has none."], "caution": "Some of these results are doubtful; see the notes after them.", "structure": {"cell": {"a": 7.966, "c": 17.798}, "sites": [["Cs", "6c", 0, 0, 0.3841], ["Ag", "3a", 0, 0, 0], ["Pu", "9d", 0.5, 0, 0.5], ["O", "18h", 0.128, 0.872, 0.178], ["O", "18h", 0.1499, 0.8501, 0.9346]], "relaxed_in": "r²SCAN", "starting_structure": "a calculated one from the Alexandria database"}, "values": {"electron_mass_mₑ": 2.1, "electron_masses_by_direction_mₑ": {"in the ab plane": 1.4, "along c": "over 50"}, "electron_density_of_states_mass_mₑ": 3.2, "effective_density_of_conduction_states_at_300_K_per_cm3": 1.4e+20, "conduction_bottom_at": "Γ", "distance_to_the_next_conduction_band_of_its_spin_eV": 0.19, "distance_to_the_conduction_bottom_of_the_other_spin_eV": 0.04, "hole_mass_mₑ": 9.6, "hole_masses_by_direction_mₑ": {"in the ab plane": 18, "along c": 5.0}, "hole_density_of_states_mass_mₑ": 8.3, "effective_density_of_valence_states_at_300_K_per_cm3": 6e+20, "valence_top_at": "Γ", "distance_to_the_next_valence_band_of_its_spin_eV": 0.0, "distance_to_the_valence_top_of_the_other_spin_eV": 0.02}, "ground_state": {"method": "r²SCAN", "program": "dft", "energy_above_hull_meV_per_atom": 29, "magnetic_order": "ferrimagnetic", "kind_of_order_is_decided_in_this_method": false}, "notes_on_the_results": {"notes": ["Electrons, whose edge lies at Γ: 1.40 mₑ in the ab plane and 29000 along c, with a harmonic mean of 2.10. Their density-of-states mass, that of one band with both spins which would hold as many carriers as all their valleys do, is 3.22 mₑ. At the edge's own wavevector, the next band of its spin lies 0.30 eV higher. Among the states within 0.1 eV of the edge, that vertical distance falls to about 0.19 eV. The other spin's edge lies about 0.04 eV higher.", "The gap of these bands, 0.86 eV, is well under HSE06's, 1.97, so their edges may be other states than the real ones, or have other shapes.", "The remaining notes are on the crystal's structure and ground state.", "The ground state's moments on plutonium are the spins alone, without the orbital moments that spin–orbit coupling brings. The real moments on plutonium, and their order, may be quite different, or they may vanish.", "The magnetic order is undecided, since the lowest states are too close to rank with confidence."], "on_the_method": {"known_error": "We have no test on magnets or on bands as narrow as its holes', whose masses depend strongly on the functional, and whose real carriers often hop as small polarons."}}, "run_times": {"this_property": ["r²SCAN single point with band energies, 5 runs (18 atoms, 196 k-points, spin-polarised): from 60 s (bands at 1 k-point) to 3.6 min (bands at 320 k-points) on 16 vCPUs, summing to 9.3 min.", "BoltzTraP2, band interpolation and Boltzmann transport (18 atoms, 11 bands, 263 irreducible k-points): 8 s on 4 vCPUs (Intel Xeon).", "Together these used 2.5 vCPU-hours."]}}